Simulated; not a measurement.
{"formula": "La2ZnSnBi3", "space_group": "P-4m2", "property": "plasma frequency and Fermi velocity", "method": {"name": "r²SCAN+rVV10", "program": "The DFT code and BoltzTraP2 26.3.1", "known_error": "In our tests on 28 metals, its plasma frequencies missed the measured ones by 13% in the median and were mostly too high, most of all in the magnets Fe and FeSn, at 1.7 and 2.6 times the measured."}, "notes": ["BoltzTraP2 interpolated the bands from 1575 irreducible k-points. The sums over the Fermi surface are at 300 K, without spin–orbit coupling. The plasma frequency is Drude's, unscreened. All electrons are taken to have one mean free path λ, which isn't calculated. Correlations that make electrons heavier are left out."], "values": {"plasma_frequency_eV": 3.63, "rms_fermi_velocity_1e5_m_per_s": 6.22, "resistivity_times_mean_free_path_1e-16_ohm_m2": 25.6, "lowest_plasma_frequency_eV": 2.26, "highest_plasma_frequency_eV": 4.15, "resistivity_times_mean_free_path_along_best_axis_1e-16_ohm_m2": 20.4, "resistivity_times_mean_free_path_along_worst_axis_1e-16_ohm_m2": 52.2}, "structure": {"cell": {"a": 4.548, "c": 10.096}, "sites": [["La", "2g", 0, 0.5, 0.2419], ["Zn", "1a", 0, 0, 0], ["Sn", "1c", 0.5, 0.5, 0.5], ["Bi", "1d", 0, 0, 0.5], ["Bi", "2g", 0, 0.5, 0.8454]], "relaxed_in": "r²SCAN+rVV10", "starting_structure": "a calculated one, made by putting other elements into a structure from the Materials Project or the Crystallography Open Database and relaxing it with the learned potential PET-OMat"}, "ground_state": {"method": "r²SCAN+rVV10", "program": "dft", "energy_above_hull_meV_per_atom": 46, "magnetic_order": "none"}, "notes_on_the_results": {"notes": ["The plasma frequency is 4.15 eV in the ab plane and 2.26 along c, with a root mean square of 3.63. On their own k-mesh, these sums have 0.39 states per eV and atom at the Fermi level.", "The resistivity times λ is 20.4 × 10⁻¹⁶ Ω m² in the ab plane and 52.2 along c, with a harmonic mean of 25.6."]}, "run_times": {"this_property": ["r²SCAN+rVV10 single point with band energies (7 atoms, 216 k-points, bands at 50 k-points): 26 s on 4 vCPUs (AMD EPYC).", "r²SCAN+rVV10 single point with band energies, 8 runs (7 atoms, 216 k-points): from 10 s (bands at 105 k-points) to 53 s (bands at 1,575 k-points) on 16 vCPUs (AMD EPYC), summing to 3.5 min.", "BoltzTraP2, band interpolation and Boltzmann transport, 5 runs (7 atoms): from 3 s (4 bands, 50 irreducible k-points) to 21 s (5 bands, 1,575 irreducible k-points) on 4 vCPUs (AMD EPYC), summing to 38 s.", "Together these used 59 vCPU-minutes."]}}